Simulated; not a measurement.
{"formula": "La2ScIn", "space_group": "P4/mmm", "property": "relaxed structure and formation energy", "method": {"name": "r²SCAN", "program": "dft", "known_error": "On alloys and other crystals with few anions or none in our tests, it missed measured formation enthalpies by 0.05 eV per atom and volumes by 1.5% on average. Its competing phases and elements may have used any of our builds. Put on one zero, their energies agreed within 0.13 meV per atom in nine of ten, but about one magnetic run in fifty ended in another state."}, "notes": ["A learned potential took the relaxation's first steps, and DFT finished it. No distortion of lower symmetry was looked for, except any that an order of spins or orbitals brings, so the crystal may be unstable against one.", "The hull is built from a list of measured and predicted phases of these elements, in the same method. Most of those were relaxed by a learned potential and then loosely by DFT, which in a few left the potential's cell as it was.", "In our tests the cohesive energies of 22 transition metals missed by 0.4 eV per atom on average, and a compound carries its elements' errors in proportion.", "The states at the Fermi level are averaged over about 0.1 eV.", "The formation energy is relative to double hcp La, hcp Sc (ferromagnetic in r²SCAN, unlike the real metal; the moments lower that metal by about 40 meV per Sc atom) and tetragonal In.", "Our list of phases has no other structure of this formula, so none was compared."], "values": {"formation_energy_eV_per_atom": -0.322, "energy_above_hull_meV_per_atom": 66, "cohesive_energy_eV_per_atom": 3.89, "band_gap_eV": 0.0, "states_at_fermi_level_per_eV_per_atom": 0.93, "unenhanced_sommerfeld_coefficient_mJ_per_K2_per_mol_of_atoms": 2.18, "density_g_per_cm3": 6.16, "volume_Å3_per_atom": 29.48, "magnetic_order": "none", "dimensions_of_bonding": 3, "is_polar": false, "nearest_neighbours_Å": {"La–La": 3.41, "Sc–In": 3.41}, "neighbours": {"La": "4 La at 3.41 Å, 4 Sc at 3.50 Å and 4 In at 3.50 Å [cuboctahedron]", "Sc": "4 In at 3.41 Å and 8 La at 3.50 Å [cuboctahedron]", "In": "4 Sc at 3.41 Å and 8 La at 3.50 Å [cuboctahedron]"}, "lowest_mixture_of_other_formulas": [{"formula": "La3In", "space_group": "P6_3/mmc", "share_of_atoms": 0.667, "formation_energy_eV_per_atom": -0.392, "structure_is_by_analogy": true}, {"formula": "Sc3In", "space_group": "P6_3/mmc", "share_of_atoms": 0.333, "formation_energy_eV_per_atom": -0.382, "structure_is_from": "the Materials Project"}], "energy_above_that_mixture_meV_per_atom": 66}, "structure": {"cell": {"a": 4.826, "c": 5.062}, "sites": [["La", "2e", 0, 0.5, 0.5], ["Sc", "1a", 0, 0, 0], ["In", "1c", 0.5, 0.5, 0]], "relaxed_in": "r²SCAN", "before_relaxation": {"source": "a calculated one from the Alexandria database", "space_group": "P4/mmm", "cell": {"a": 4.85, "c": 5.005}, "sites": [["La", "2e", 0, 0.5, 0.5], ["Sc", "1a", 0, 0, 0], ["In", "1c", 0.5, 0.5, 0]]}}, "notes_on_the_results": {"notes": ["The La₃In in the mixture lies 6 meV per atom below a measured form, which is in space group Pm-3m (COD 1538828).", "No lower state came from starting with parallel or opposed spins."]}, "run_times": {"relaxation_and_ground_state": ["The learned potential PET-MAD, first guess at the structure, which DFT may not use (4 atoms): 12 s on 4 vCPUs (AMD EPYC).", "r²SCAN single point, 15 runs: from 5 s (4 atoms, 250 k-points, light settings) to 24 s (8 atoms, 144 k-points, spin-polarised, light settings) on 4 vCPUs (AMD EPYC), summing to 3.1 min.", "r²SCAN relaxation (4 atoms, 320 k-points, 5 steps): 14 s on 4 vCPUs (AMD EPYC).", "r²SCAN relaxation (4 atoms, 1,764 k-points, 5 steps): 12 s on 16 vCPUs (AMD EPYC).", "r²SCAN single point with band energies (4 atoms, 360 k-points, bands at 193 k-points): 10 s on 4 vCPUs (AMD EPYC).", "Together these used 18 vCPU-minutes."]}}